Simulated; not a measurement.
{"formula": "C12H10Cl2HgN4O2", "space_group": "P2/c", "property": "relaxed structure and formation energy", "method": {"name": "r²SCAN+rVV10", "program": "dft", "known_error": "On molecular and organic crystals with hydrogen in our tests, none with a Hubbard U, it put 14 formation energies 0.1 eV per atom below their measured enthalpies, and made volumes 5% too small, on average. Its competing phases and elements may have used any of our builds. Put on one zero, their energies agreed within 0.13 meV per atom in nine of ten, but about one magnetic run in fifty ended in another state."}, "notes": ["The values with spin–orbit coupling rest on a further run, with no atom moved. All the others leave it out.", "The hull is built from a list of measured and predicted phases of these elements, in the same method. Most of those were relaxed by a learned potential and then loosely by DFT, which in a few left the potential's cell as it was.", "The formation energy leaves out zero-point energy, which matters with so much hydrogen, and in our tests those of compounds rich in N–H bonds lay 0.06 to 0.19 eV per atom below their measured enthalpies.", "An organic compound can lie far above the hull and still keep, since its bonds change only over high barriers.", "The groups are judged by their atoms' distances, and leave out bonds to metals.", "A label such as C1 counts that element's sites, in the structure's order.", "Our list of phases has no other structure of this formula, so none was compared.", "The gap in r²SCAN+rVV10 is typically 20 to 30% too narrow, by our tests."], "structure": {"cell": {"a": 7.23, "b": 4.637, "c": 21.062, "beta": 102.28}, "sites": [["Hg", "2e", 0, 0.1094, 0.25], ["C", "4g", 0.0754, 0.3387, 0.0756], ["C", "4g", 0.0986, 0.4628, 0.4221], ["C", "4g", 0.1039, 0.3239, 0.8761], ["C", "4g", 0.2194, 0.3449, 0.6616], ["C", "4g", 0.2369, 0.4397, 0.1175], ["C", "4g", 0.2732, 0.3535, 0.4652], ["O", "4g", 0.2876, 0.1033, 0.4862], ["N", "4g", 0.0512, 0.2322, 0.665], ["N", "4g", 0.4175, 0.4569, 0.9796], ["H", "4g", 0.0839, 0.1666, 0.0415], ["H", "4g", 0.2361, 0.2287, 0.8701], ["H", "4g", 0.3415, 0.2611, 0.6958], ["H", "4g", 0.3749, 0.3499, 0.1172], ["H", "4g", 0.398, 0.2379, 0.9757], ["Cl", "4g", 0.322, 0.1989, 0.2971]], "relaxed_in": "r²SCAN+rVV10", "before_relaxation": {"source": "a measured one from the Crystallography Open Database", "space_group": "P2/c", "cell": {"a": 7.251, "b": 4.711, "c": 21.859, "beta": 103.39}, "sites": [["Hg", "2e", 0, 0.0762, 0.25], ["C", "4g", 0.0761, 0.3429, 0.0776], ["C", "4g", 0.0987, 0.4593, 0.4207], ["C", "4g", 0.1042, 0.3402, 0.8749], ["C", "4g", 0.2175, 0.3584, 0.6635], ["C", "4g", 0.2356, 0.4401, 0.1197], ["C", "4g", 0.2733, 0.3541, 0.4645], ["O", "4g", 0.2884, 0.1092, 0.4848], ["N", "4g", 0.0492, 0.2512, 0.6667], ["N", "4g", 0.4166, 0.4588, 0.9795], ["H", "4g", 0.0854, 0.2023, 0.0486], ["H", "4g", 0.2211, 0.2639, 0.873], ["H", "4g", 0.3259, 0.2946, 0.6918], ["H", "4g", 0.3546, 0.3698, 0.1185], ["H", "4g", 0.4048, 0.2904, 0.9639], ["Cl", "4g", 0.3181, 0.1749, 0.2963]]}}, "values": {"formation_energy_eV_per_atom": -0.198, "energy_above_hull_meV_per_atom": 258, "cohesive_energy_eV_per_atom": 4.85, "band_gap_eV": 2.98, "gap_is_direct": true, "least_direct_gap_eV": 2.98, "density_g_per_cm3": 2.47, "volume_Å3_per_atom": 11.13, "magnetic_order": "none", "formation_energy_with_spin_orbit_eV_per_atom": -0.198, "band_gap_with_spin_orbit_eV": 2.98, "least_direct_gap_with_spin_orbit_eV": 2.98, "covalent_groups_of_non_metals_per_formula_unit": {"C12H10N4O2": 1}, "dimensions_of_bonding": 1, "is_polar": false, "nearest_neighbours_Å": {"N–H": 1.03, "C–H": 1.08, "C–O": 1.24, "C–N": 1.33, "C–C": 1.39, "Hg–Cl": 2.36}, "neighbours": {"Hg": "2 Cl at 2.36 Å and 2 N at 2.48 Å [HgCl₂N₂, with angles of 95, 97, 100 and 160°]", "C1 and C5": "1 H at 1.08 Å and 2 C at 1.39 Å (C–C–C 119°)", "C2": "3 C (2 at 1.39 and 1 at 1.48 Å)", "C3 and C4": "1 H at 1.08 to 1.09 Å, 1 N at 1.33 to 1.34 Å and 1 C at 1.39 Å (N–C–C 122°)", "C6": "1 O at 1.24 Å, 1 N at 1.35 Å and 1 C at 1.48 Å", "O": "1 C at 1.24 Å", "N1": "2 C at 1.33 and 1.34 Å (119° apart) and 1 Hg at 2.48 Å", "N2": "1 H at 1.03 Å, 1 C at 1.35 Å and 1 N at 1.37 Å (C–N–N 119°)", "H1, H2, H3 and H4": "1 C at 1.08 to 1.09 Å", "H5": "1 N at 1.03 Å, facing 1 O at 1.81 Å (N–H···O 156°)", "Cl": "1 Hg at 2.36 Å"}, "lowest_mixture_of_other_formulas": [{"formula": "NH4Cl", "space_group": "P-43m", "share_of_atoms": 0.387, "formation_energy_eV_per_atom": -0.706, "structure_is_from": "the Materials Project"}, {"formula": "C", "share_of_atoms": 0.323}, {"formula": "C3H3O3N3", "space_group": "C2/c", "share_of_atoms": 0.258, "formation_energy_eV_per_atom": -0.711, "structure_is_from": "the Materials Project"}, {"formula": "Hg", "share_of_atoms": 0.032}], "energy_above_that_mixture_meV_per_atom": 258}, "measured": ["Measured at an unlisted temperature: a = 7.251 Å, b = 4.711 Å, c = 21.859 Å and β = 103.39° (Ma et al., Acta Crystallographica E, 2012; COD 2234255). The relaxed volume is 5.0% smaller. In the measured cell, the relaxed fractional coordinates put every atom but H within 0.16 Å of its measured place, and every H within 0.37 Å. A measured place of H is often rough, above all where it was found with X-rays, which hardly see H and put it too near the atom that it is bonded to."], "notes_on_the_results": {"notes": ["DFT reaches this structure both by itself and after a learned potential has taken the relaxation's first steps. No distortion of lower symmetry was looked for, except any that an order of spins or orbitals brings, so the crystal may be unstable against one.", "Its volume ends 5% smaller than in the measured structure from which it began. The calculation leaves out thermal and zero-point expansion.", "The strongest bonds, judged by their lengths, form chains, and the shortest contact between those is O–H at 1.81 Å. Between atoms other than H it is O–N at 2.78 Å.", "The formation energy is relative to solid Hg, graphite, O₂ molecules, N₂ molecules, H₂ molecules and Cl₂ molecules.", "No moments survive from a start with parallel spins.", "The band gap is direct, at Γ."]}, "run_times": {"relaxation_and_ground_state": ["The learned potential PET-MAD, first guess at the structure, which DFT may not use (62 atoms): 30 s on 4 vCPUs (Intel Xeon).", "r²SCAN+rVV10 single point, 3 runs (62 atoms): from 10 s (15 k-points) to 15 s (18 k-points, spin-polarised) on 16 vCPUs (AMD EPYC), summing to 39 s.", "r²SCAN+rVV10 relaxation, 3 runs (62 atoms): from 22 s (60 k-points, 2 steps) to 30 s (15 k-points, 11 steps) on 16 vCPUs (AMD EPYC), summing to 82 s.", "r²SCAN+rVV10 single point with band energies, 2 runs (62 atoms, 18 k-points): 14 s (bands at 13 k-points) and 24 s (bands at 48 k-points) on 16 vCPUs (AMD EPYC).", "r²SCAN+rVV10+SOC single point with band energies (62 atoms, 15 k-points, bands at 11 k-points): 31 s on 16 vCPUs (AMD EPYC).", "Together these used 53 vCPU-minutes."]}}